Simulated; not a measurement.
{"property": "adsorption energy", "adsorbate": "Zr(NMe2)4", "adsorbate_name": "tetrakis(dimethylamido)zirconium", "adsorbate_formula": "C8H24N4Zr", "surface": "bare β-Ga₂O₃(010)", "series": ["Adsorption of compounds of Zr on bare β-Ga₂O₃(010), changing the ligands", "Adsorption of the compounds M(NMe2)4 on bare β-Ga₂O₃(010), changing the central atom M", "Adsorption of Zr(NMe2)4 on bare oxides, changing the oxide", "Adsorption of Zr(NMe2)4 on β-Ga₂O₃(010), changing how the surface is ended"], "definition": "The energy of the slab with one adsorbate, less those of the relaxed clean slab and the free adsorbate, so that a negative one means binding. It has no zero-point, thermal or spin–orbit term.", "method": "Plane-wave PAW DFT, with a dipole correction and Gaussian smearing of 0.01 eV, extrapolated to none. r²SCAN+rVV10 relaxed the slabs at a cutoff of 570 eV with the Γ point. rev-vdW-DF2, RPBE-D3, HSE06-D3 and ωB97M-V are self-consistent single points on those structures, at 510 eV (570 for ωB97M-V). D3 is the dftd3 library's, with zero damping for RPBE and Becke–Johnson damping for HSE06. The free adsorbate is in a box, at Γ, relaxed from a conformer that the learned potential OrbMol chose. The DFT code's cutoffs are the middle of a smooth edge, and its single points have its search for lower electronic states. The slab's runs have no spin, and that with the adsorbate was tested for a magnetic state.", "slab": "The slab was cut from the bulk crystal, with 6 planes, of which the lowest 2 are held. Its back is bare and relaxed. Its cell has 48 Ga and 72 O, and one adsorbate on one side, which is 0.73 per nm².", "search": "The learned potential PET-MAD with D3 and another learned potential proposed poses from 240 starts and 48 further moves. DFT took a few steps in 10 trials, and went on to relax 1. The search was for the whole molecule, and didn't look for its reactions, whose products may lie much lower. Starts were put in contact, so a barrier may lie between the gas and a structure here.", "known_errors": "Against 25 measured energies of small molecules on bare MgO, TiO₂ and ZnO, r²SCAN+rVV10 passed our check. It missed them by 0.12 eV on average (20% of their mean), always binding too strongly, and changes between like cases by 0.08 eV (23%). The other methods' errors in the energies were 9% in rev-vdW-DF2, 17% in RPBE-D3, 24% in HSE06-D3 and 19% in ωB97M-V. None of those adsorbates had Zr, so this case counts as unchecked. In 76 adsorptions of molecules on silicon and, less often, its oxide and nitride, mostly weak ones, the mean differences from our values corrected to CCSD(T) were 8% (0.05 eV) for r²SCAN+rVV10, 10% for rev-vdW-DF2, 12% for ωB97M-V, 15% for RPBE-D3 and 17% for HSE06-D3. In 70 random cases, two searches that were at least as thorough as this one differed by over 0.05 eV in five (by up to 1.2 eV, or about 50%), and in a sixth only one of them found a minimum with the molecule whole. So a lower structure is missed in a few per cent or more. In 25 cases, 1.3 to 2 times the area moved the energy by 0.02 eV on average (1%), and 0.19 at most. In 27 cases on nine crystalline faces, a slab half as thick again moved it by 0.01 eV on average (1%) and 0.08 at most, but on rutile TiO₂(110) the thickness moved it by up to 0.3 eV (12%).", "notes": ["The energies here count from a higher, metastable form."], "doubts": ["Some of these results are doubtful; see the notes after them."], "adsorption_energy_eV": {"r²SCAN+rVV10": -5.76, "rev-vdW-DF2": -4.88, "RPBE-D3": -4.55, "HSE06-D3": -5.68, "ωB97M-V": -5.99}, "agreement": "The 5 functionals agree on the sign. They span 1.44 eV, or 25% of r²SCAN+rVV10's value.", "in_r²SCAN+rVV10": {"geometry": {"about": "A bond here is a distance within 0.4 Å of the sum of two covalent radii, or 0.3 Å with H.", "binding": "Its Zr is bonded to 2 O of the surface; 3 of its N are each bonded to 1 Ga of the surface. Within the slab 1 Ga–O bond opened.", "bonds_to_the_surface": {"adsorbate Zr (which had bonds to 4 N) to surface O (which had bonds to 2 Ga)": {"ang": [2.06], "bond_index_ICOBI": [0.72]}, "adsorbate Zr (which had bonds to 4 N) to surface O (which had bonds to 3 Ga)": {"ang": [2.17], "bond_index_ICOBI": [0.48]}, "adsorbate N (which had bonds to 2 C and 1 Zr) to surface Ga (which had bonds to 3 O)": {"ang": [1.94, 2.02], "bond_index_ICOBI": [0.67, 0.55]}, "adsorbate N (which had bonds to 2 C and 1 Zr) to surface Ga (which had bonds to 4 O)": {"ang": [1.96], "bond_index_ICOBI": [0.62]}}, "height_of_its_lowest_N_over_the_outermost_O_ang": 1.65, "its_most_changed_bonds_free_and_adsorbed_ang": {"Zr–N": [[2.058, 2.563], [2.058, 2.32], [2.058, 2.245], [2.059, 2.106]], "C–N": [[1.448, 1.493], [1.443, 1.487], [1.443, 1.484], [1.443, 1.477]], "C–H": [[1.101, 1.091], [1.1, 1.09], [1.092, 1.083], [1.101, 1.092]]}, "largest_move_in_the_slab_but_for_H_ang": {"O": 0.47}, "shortest_distance_to_its_periodic_images_ang": 4.53}, "parts_of_the_energy_eV": {"straining_the_slab": 2.66, "straining_the_adsorbate": 4.1, "between_its_periodic_images_without_the_slab": -0.02, "joining_the_two_in_those_shapes": -12.5}, "rVV10's_term_within_the_whole_eV": -1.09, "bader_charges_e": {"net_on_the_adsorbate's_atoms": 0.39, "at_its_closest_bonds_before_and_after": {"surface O (which had bonds to 2 Ga)": [-1.24, -1.32], "adsorbate Zr (which had bonds to 4 N)": [2.36, 2.51], "surface O (which had bonds to 3 Ga)": [-1.25, -1.32], "surface Ga (which had bonds to 4 O)": [1.92, 1.87]}}, "dipole_of_the_free_adsorbate_debye": 0.03, "shift_of_the_vacuum_level_on_adsorption_eV": -1.5, "structure": {"about": "In Å, from the slab's nearest atom, with z along the outward normal.", "cell_ang": [[11.595, 0.0, 0.0], [-2.913, 11.854, 0.0], [0.0, 0.0, 32.0]], "adsorbate": ["Zr 2.73 0.61 1.66", "C 3.00 3.69 2.33", "N 3.80 2.67 1.63", "C 5.14 2.63 2.27", "H 3.05 3.51 3.40", "H 3.38 4.69 2.10", "H 1.96 3.67 1.98", "H 5.63 3.60 2.19", "H 5.79 1.90 1.78", "H 5.04 2.37 3.33", "C 1.89 1.61 4.68", "N 2.71 0.87 3.75", "C 3.84 0.33 4.50", "H 2.50 2.29 5.29", "H 1.15 2.23 4.18", "H 1.36 0.95 5.38", "H 4.56 -0.17 3.85", "H 3.50 -0.41 5.25", "H 4.38 1.11 5.04", "C -0.37 0.81 2.58", "N 0.34 -0.28 1.88", "C -0.14 -1.54 2.47", "H 0.01 1.79 2.27", "H -0.23 0.71 3.66", "H -1.44 0.80 2.36", "H 0.18 -2.39 1.87", "H 0.23 -1.64 3.50", "H -1.24 -1.55 2.52", "C 5.06 -1.42 1.85", "N 3.58 -1.47 1.69", "C 3.05 -2.45 2.69", "H 5.60 -1.96 1.06", "H 5.44 -0.39 1.93", "H 5.36 -1.91 2.78", "H 2.00 -2.65 2.48", "H 3.60 -3.39 2.60", "H 3.16 -2.07 3.70"], "nearest_atoms_of_the_slab": ["Ga 0.00 0.00 0.00", "Ga 4.22 3.24 -0.20", "Ga 3.04 -2.34 -0.05", "O 1.61 0.96 -0.03", "O 4.15 0.67 0.02", "O 7.09 -3.17 -0.07", "O 4.46 -3.50 -0.14", "O 1.43 -3.09 0.07", "O 1.51 4.81 -0.04", "O 4.40 5.01 -0.02", "Ga 5.82 0.21 -0.41", "O -1.49 1.07 -0.13", "O -1.31 -3.49 0.04", "O 7.42 0.71 0.01", "O 5.70 -1.15 -1.64", "Ga 5.91 -3.07 -1.52", "O 7.28 4.83 0.04", "Ga 2.82 0.70 -1.55", "Ga -1.42 2.90 -0.45", "O 3.00 2.72 -1.59", "O 2.97 -1.22 -1.55", "Ga 0.32 -3.06 -1.38", "O 5.61 2.74 -1.46", "O -0.02 -1.13 -1.46", "Ga 1.43 3.78 -1.53", "Ga 8.73 -2.75 -0.47", "Ga 4.33 -5.31 -0.47"]}}, "orbital_levels_from_the_vacuum_eV": {"about": "A thin slab's edges differ from a thick crystal's, and may be those of either face. An empty level within 1.2 eV of the vacuum is left out.", "r²SCAN+rVV10": {"clean_slab_over_the_whole_zone": {"highest_filled": -6.41, "lowest_empty": -4.49}, "free_adsorbate": {"highest_filled": -4.71}, "with_the_adsorbate_on_the_mesh": {"highest_filled": -4.92, "lowest_empty": -2.9, "shares_of_those_on_the_adsorbate": [0.0, 0.03]}}, "HSE06": {"clean_slab_over_the_whole_zone": {"highest_filled": -7.19, "lowest_empty": -4.08}, "free_adsorbate": {"highest_filled": -5.35}, "with_the_adsorbate_on_the_mesh": {"highest_filled": -5.6, "lowest_empty": -2.52, "shares_of_those_on_the_adsorbate": [0.95, 0.03]}}}, "notes_on_the_results": {"doubts": ["It counts as whole, but has 1 Zr–N bond stretched by over 18%, and so has gone part of the way to a reaction."]}, "runs_below": "They are those on the slab with its adsorbate, and any that ran out of memory. The references' had like inputs, and are left out with their warnings. The first steps were stopped after six on purpose, which the DFT code can call a failure.", "run_times": ["run in the DFT code that needed more memory, 3 runs: 66 to 697 s each on 8 vCPUs (AMD EPYC, Intel Xeon).", "relaxations with a learned potential, and not DFT (157 atoms): 94 s on one shared H100.", "search for poses with the learned potential PET-MAD-S 1.6.0 and D3 (157 atoms): 2,818 s on 16 vCPUs (AMD EPYC).", "r²SCAN+rVV10 first steps from several poses in the DFT code, 3 runs (157 atoms): 579 to 1,289 s each on 8 vCPUs (AMD EPYC, Intel Xeon).", "r²SCAN+rVV10 relaxation (157 atoms): 352 s on 8 vCPUs (Intel Xeon).", "r²SCAN+rVV10 single point (157 atoms): 179 s on 16 vCPUs (AMD EPYC).", "rev-vdW-DF2 and RPBE single points (157 atoms): 84 s on 8 vCPUs (Intel Xeon).", "HSE06 single point (157 atoms): 878 s on 8 vCPUs (Intel Xeon).", "ωB97M-V single point (157 atoms): 1,148 s on 16 vCPUs (AMD EPYC)."]}